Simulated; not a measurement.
{"formula": "Na2Li2OsO6", "space_group": "P-31m", "property": "relaxed structure and formation energy", "method": {"name": "r²SCAN", "program": "dft", "known_error": "On oxides and halides in our tests, it missed measured formation enthalpies by 0.07 eV per atom and volumes by 1% on average. Its competing phases and elements may have used any of our builds. Put on one zero, their energies agreed within 0.13 meV per atom in nine of ten, but about one magnetic run in fifty ended in another state."}, "notes": ["A learned potential took the relaxation's first steps, and DFT finished it. No distortion of lower symmetry was looked for, except any that an order of spins or orbitals brings, so the crystal may be unstable against one.", "The values with spin–orbit coupling rest on a further run, with no atom moved. All the others leave it out.", "The hull is built from a list of measured and predicted phases of these elements, in the same method. Most of those were relaxed by a learned potential and then loosely by DFT, which in a few left the potential's cell as it was.", "In our tests the cohesive energies of 22 transition metals missed by 0.4 eV per atom on average, and a compound carries its elements' errors in proportion.", "The formation energy is relative to bcc Na, bcc Li, hcp Os and O₂ molecules.", "Our list of phases has no other structure of this formula, so none was compared.", "The gap in r²SCAN is typically 20 to 30% too narrow, by our tests."], "values": {"formation_energy_eV_per_atom": -1.612, "energy_above_hull_meV_per_atom": 11, "cohesive_energy_eV_per_atom": 4.38, "band_gap_eV": 1.59, "gap_is_direct": false, "least_direct_gap_eV": 1.71, "density_g_per_cm3": 4.93, "volume_Å3_per_atom": 10.59, "magnetic_order": "none", "formation_energy_with_spin_orbit_eV_per_atom": -1.611, "band_gap_with_spin_orbit_eV": 1.5, "least_direct_gap_with_spin_orbit_eV": 1.63, "dimensions_of_bonding": 3, "is_polar": false, "nearest_neighbours_Å": {"Os–O": 1.85, "Li–O": 2.05, "Na–O": 2.38}, "neighbours": {"Na": "6 O at 2.38 Å [NaO₆ octahedron, angles 80 to 105°]", "Li": "6 O at 2.05 Å [LiO₆ octahedron, angles 79 to 96°]", "Os": "6 O at 1.85 Å [OsO₆ octahedron]", "O": "1 Os at 1.85 Å, 2 Li at 2.05 Å and 2 Na at 2.38 Å"}, "shortest_distances_of_other_pairs_Å": {"Na–Li": 2.65, "Na–Na": 2.91, "Li–Li": 2.91, "Li–Os": 2.91, "Na–Os": 3.93}, "lowest_mixture_of_other_formulas": [{"formula": "Li5OsO6", "space_group": "C2/m", "share_of_atoms": 0.436, "formation_energy_eV_per_atom": -1.854, "structure_is_from": "the Materials Project"}, {"formula": "Na3OsO5", "space_group": "P3_121", "share_of_atoms": 0.409, "formation_energy_eV_per_atom": -1.554, "structure_is_from": "the Materials Project"}, {"formula": "Na5OsO6", "space_group": "C2/m", "share_of_atoms": 0.109, "formation_energy_eV_per_atom": -1.619, "structure_is_from": "the Materials Project"}, {"formula": "O2", "space_group": "C2/m", "share_of_atoms": 0.045, "formation_energy_eV_per_atom": -0.028, "structure_is_from": "the Materials Project"}], "energy_above_that_mixture_meV_per_atom": 11}, "structure": {"cell": {"a": 5.036, "c": 5.302}, "sites": [["Na", "2c", "1/3", "2/3", 0], ["Li", "2d", "1/3", "2/3", 0.5], ["Os", "1b", 0, 0, 0.5], ["O", "6k", 0.3024, 0, 0.3014]], "relaxed_in": "r²SCAN", "before_relaxation": {"source": "a calculated one from the Alexandria database", "space_group": "P-31m", "cell": {"a": 5.122, "c": 5.4}, "sites": [["Na", "2c", "1/3", "2/3", 0], ["Li", "2d", "1/3", "2/3", 0.5], ["Os", "1b", 0, 0, 0.5], ["O", "6k", 0.3019, 0, 0.3018]]}}, "notes_on_the_results": {"notes": ["Through its 6 O, Na shares faces with 2 Li, edges with 3 Na, and corners with 6 Li and 6 Os. Through its 6 O, Li shares faces with 2 Na, edges with 3 Li and 3 Os, and corners with 6 Na. Through its 6 O, Os shares edges with 6 Li, and corners with 12 Na.", "No moments survive from a start with parallel spins.", "The band gap is indirect, from a point near k = (0.66, −0.31, 0.12) to Γ. The least direct gap lies at M. Here k is in the reciprocal axes of the conventional cell."]}, "run_times": {"relaxation_and_ground_state": ["The learned potential PET-MAD, first guess at the structure, which DFT may not use (11 atoms): 14 s on 4 vCPUs (AMD EPYC).", "r²SCAN single point, 3 runs (11 atoms): from 3 s (4×4×4 k-mesh) to 6 s (448 k-points) on 4 vCPUs (AMD EPYC), summing to 14 s.", "r²SCAN relaxation (11 atoms, 96 k-points, 7 steps): 9 s on 4 vCPUs (AMD EPYC).", "r²SCAN single point with band energies, 3 runs (11 atoms, 96 k-points): from 3 s (bands at 21 k-points) to 6 s (bands at 66 k-points) on 4 vCPUs (AMD EPYC), summing to 14 s.", "r²SCAN+SOC single point with band energies (11 atoms, 4×4×4 k-mesh, bands at 8 k-points): 6 s on 4 vCPUs (AMD EPYC).", "Together these used 3.8 vCPU-minutes."]}}